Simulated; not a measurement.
{"formula": "RbSiH", "space_group": "P2_1/m", "property": "effective masses", "method": {"name": "r²SCAN+rVV10 without spin–orbit coupling or phonons, as the bare bands' conductivity masses, averaged over each edge's carriers at 300 K", "program": "The DFT code and BoltzTraP2 26.3.1", "known_error": "In our tests against HSE06 with spin–orbit coupling, r²SCAN's mean masses were 8% off for the electrons of 12 semiconductors and 13% off for the holes of nine, which were mostly too light."}, "notes": ["The layers lie in the ab plane.", "A carrier's mass is the harmonic mean over directions.", "The distance to the next band is the least at one k-point, among the states within 0.1 eV of the edge.", "Coordinates of k are in the reciprocal axes of the conventional cell."], "caution": "The crystal's structure or ground state is in some doubt; see the notes after the results.", "structure": {"cell": {"a": 5.298, "b": 3.993, "c": 7.13, "beta": 110.05}, "sites": [["Rb", "2e", 0.1689, 0.25, 0.3066], ["Si", "2e", 0.422, 0.25, 0.8922], ["H", "2e", 0.1409, 0.25, 0.9112]], "relaxed_in": "r²SCAN+rVV10", "starting_structure": "a calculated one from the Alexandria database"}, "values": {"electron_mass_mₑ": 0.3, "electron_masses_by_direction_mₑ": {"along b": 0.12, "at 9° from the normal to the ab plane": 0.71, "at 9° from a": 2.0}, "electron_mass_within_layers_mₑ": 0.23, "electron_density_of_states_mass_mₑ": 1.0, "effective_density_of_conduction_states_at_300_K_per_cm3": 2.6e+19, "conduction_bottom_at": "near k = (0.21, 0, 0.3)", "distance_to_the_next_conduction_band_eV": 0.74, "hole_mass_mₑ": 1.3, "hole_masses_by_direction_mₑ": {"at 21° from the normal to the bc plane": 0.69, "at 8° from [10−1]": 1.9, "along b": 2.6}, "hole_mass_within_layers_mₑ": 1.4, "hole_density_of_states_mass_mₑ": 2.2, "effective_density_of_valence_states_at_300_K_per_cm3": 8.2e+19, "valence_top_at": "near k = (0.42, 0.01, 0.2)", "distance_to_the_next_valence_band_eV": 1.02}, "ground_state": {"method": "r²SCAN+rVV10", "program": "dft", "energy_above_hull_meV_per_atom": 41, "magnetic_order": "none"}, "notes_on_the_results": {"notes": ["The remaining notes are on the crystal's structure and ground state.", "At its size, the gap in r²SCAN+rVV10 is typically 20 to 40% too narrow, by our tests, and can be under half the real one."]}, "run_times": {"this_property": ["r²SCAN+rVV10 single point with band energies, 2 runs (6 atoms, 72 k-points): 6 s (bands at 110 k-points) and 8 s (bands at 2 k-points) on 4 vCPUs (Intel Xeon).", "r²SCAN+rVV10 single point with band energies, 4 runs (6 atoms, 72 k-points): from 4 s (bands at 244 k-points) to 7 s (bands at 320 k-points) on 16 vCPUs, summing to 21 s.", "BoltzTraP2, band interpolation and Boltzmann transport (6 atoms, 2 bands, 593 irreducible k-points): 8 s on 4 vCPUs (AMD EPYC).", "Together these used 7.1 vCPU-minutes."]}}